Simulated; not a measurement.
{"formula": "TiAu", "space_group": "Pmma", "property": "surface energy and work function", "of": {"face": "(1 0 0)", "termination": "TiAu, with TiAu at 2.30 Å beneath it as cut"}, "method": {"name": "r²SCAN on a slab", "program": "dft", "known_error": "In our r²SCAN tests on four faces of Fe and Ni, work functions were 0.25 to 1.0 eV too low, and Fe's mean surface energy matched measurement; other magnets' are untested."}, "notes": ["The slab was started in the crystal's magnetic order, and no other was tried at the face.", "The surface stress is rough: in our test on one face of a metal, it went from 0.8 to 1.9 N/m with the mesh and the thickness.", "The moments are sizes, for each element's outermost atoms, however deep those lie. Each is within a sphere whose radius is about 0.4 of its atom's shortest bond, so a change in that bond at the face changes the value by that alone.", "The cut breaks 27.3 Ti–Au (2.83 Å), 6.8 Au–Au (2.88 Å) and 6.8 Ti–Ti (2.91 Å) bonds per nm², for the two new faces together.", "The slab is bare and stoichiometric. A learned potential (PET-OMat) chose its cut and starting positions, from which r²SCAN relaxed it. A reconstruction may have been missed, and no other thickness was tried.", "The values leave out spin–orbit coupling.", "The remaining notes are on the crystal's structure and ground state.", "r²SCAN can give a metal moments that are too large, or that the real one lacks, and can choose the wrong order."], "structure": {"cell": {"a": 4.604, "b": 2.975, "c": 4.924}, "sites": [["Ti", "2e", 0.25, 0, 0.1806], ["Au", "2f", 0.25, 0.5, 0.6762]], "relaxed_in": "r²SCAN", "starting_structure": "a calculated one from the Materials Project", "slab": {"atoms": 24, "thickness_A": 13.8, "surface_cell": {"a": 2.98, "b": 9.85, "gamma": 90.0}}}, "values": {"surface_energy_J_per_m2": 1.66, "work_function_eV": 4.38, "tensile_surface_stress_averaged_over_directions_N_per_m": 1.7, "outer_atoms_move_out_from_slab_middle_A": {"Ti": -0.09, "Au": 0.02}, "moment_within_spheres_of_topmost_atoms_μB": {"Ti": 1.13}, "their_moment_within_spheres_in_the_crystal_μB": {"Ti": 0.97}}, "ground_state": {"method": "r²SCAN", "program": "dft", "energy_above_hull_meV_per_atom": 0, "magnetic_order": "antiferromagnetic"}, "run_times": {"this_property": ["The learned potential PET-OMat, first guess at the structure, which DFT may not use (8 atoms): 8 s on 4 vCPUs (Intel Xeon).", "The learned potential PET-OMat, screening and relaxations of candidate slabs, 3 runs (at most 96 atoms): from 21 s (1 face) to 1.9 min (12 faces) on 16 vCPUs, summing to 2.9 min.", "r²SCAN relaxation in a fixed cell, 4 runs (spin-polarised, cell with vacuum): from 2.2 min (24 atoms, 52 k-points, 4 steps) to 8.7 min (32 atoms, 39 k-points, 5 steps) on 16 vCPUs (AMD EPYC), summing to 20 min.", "r²SCAN single point, 7 runs (spin-polarised): from 19 s (8 atoms, 1,596 k-points) to 7.5 min (32 atoms, 95 k-points, cell with vacuum) on 16 vCPUs, summing to 19 min.", "Together these used 11 vCPU-hours.", "These runs were for 4 cuts of its faces together."]}}